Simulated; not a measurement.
{"formula": "Y4IrSe3", "space_group": "Cmmm", "property": "band gap", "method": {"name": "HSE06, without phonons or spin–orbit coupling", "program": "dft", "known_error": "In our tests HSE06 left no gap in two magnets that are measured to have one of about 1 eV or more."}, "notes": ["The calculation keeps the crystal's symmetry, so it could miss a gap that needs orbitals or charges to order, or atoms to pair."], "caution": "The crystal's structure or ground state is in some doubt; see the notes after the results.", "structure": {"cell": {"a": 8.407, "b": 11.674, "c": 4.014}, "sites": [["Y", "4g", 0.2716, 0, 0], ["Y", "4j", 0, 0.2655, 0.5], ["Ir", "2c", 0.5, 0, 0.5], ["Se", "2d", 0, 0, 0.5], ["Se", "4e", 0.25, 0.25, 0]], "relaxed_in": "r²SCAN", "starting_structure": "a calculated one from the Alexandria database"}, "values": {"band_gap_eV": 0.0, "sizes_of_the_largest_moments_within_atomic_spheres_μB": {"Y": 0.13}}, "ground_state": {"method": "r²SCAN", "program": "dft", "energy_above_hull_meV_per_atom": 27, "band_gap_eV": 0.0, "band_gap_with_spin_orbit_eV": 0.0, "magnetic_order": "antiferromagnetic"}, "notes_on_the_results": {"notes": ["The remaining notes are on the crystal's structure and ground state.", "Only some starts reach its moments, and DFT often gives such a metal moments that the real one lacks, so this one's may not be real.", "Spin–orbit coupling takes the ground state's density of states at the Fermi level from 0.38 to 0.54 per eV per atom. So large a change may come from a sharp peak, and is then unreliable."]}, "run_times": {"this_property": ["HSE06 single point with band energies (16 atoms, 48 k-points, bands at 9 k-points, spin-polarised): 72 s on 32 vCPUs (AMD EPYC).", "PBEsol+U single point (16 atoms, 6 k-points, spin-polarised): 7 s on 4 vCPUs (AMD EPYC).", "HSE06 single point (16 atoms, 48 k-points, spin-polarised): 47 s on 32 vCPUs (AMD EPYC).", "Together these used 64 vCPU-minutes."]}}